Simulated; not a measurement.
{"property": "core-level binding energies and their shifts (XPS)", "surface": "amorphous InGaZnO₄ with 6.9 OH per nm²", "species": "What this step leaves on the surface.", "step": "Co-reactant's ligand exchange, on amorphous InGaZnO₄ with 6.9 OH per nm²: first Ta(NMe₂)₅ binds at O–H and loses NMe₂ as HNMe₂; and in this step H₂O replaces the grafted group's NMe₂ with OH, releasing HNMe₂", "equation": "O–Ta(NMe₂)₄* + H₂O → O–Ta(NMe₂)₃(OH)* + HNMe₂", "notation": "A star marks what is bound to the surface. The atoms before a grafted atom count the surface's hydrogens that its ligands have taken, and it may be bonded to more. NMe₂ is dimethylamido.", "molecules": ["Ta(NMe₂)₅, pentakis(dimethylamido)tantalum (PDMAT)", "H₂O, water", "HNMe₂, dimethylamine"], "structure_from": "r²SCAN+rVV10 in our DFT code relaxed it, after a search with a learned potential. In that functional the step's energy is -0.68 eV, where a negative one is downhill. That doesn't show that the step occurs, and the product may have lower forms.", "series": ["Core levels after a step on several surfaces: first Ta(NMe₂)₅ binds at X–H and loses NMe₂ as HNMe₂; and in this step H₂O replaces the grafted group's NMe₂ with OH, releasing HNMe₂, changing the surface", "Core levels after a step on amorphous InGaZnO₄ with 6.9 OH per nm²: first TaL₅ binds at O–H and loses L as HL; and in this step H₂O replaces the grafted group's L with OH, releasing HL, changing the ligand L"], "slab": "The slab was cut from a glass that the learned potential PET-MAD-S 1.6 quenched from the melt, and that r²SCAN+rVV10 relaxed to zero stress. Its lower part is held, and carries three split water molecules. That potential placed the water, and annealed the slab, and r²SCAN+rVV10 then chose among several forms. Here its cell has 56 O, 12 Zn, 12 In, 12 Ga, 32 H, Ta, 6 C and 3 N in all, on 1.16 nm², which makes 0.86 of the added species per nm². This is one patch of 1.2 nm² of one glass, whose sites differ from each other and from other patches'. The clean face is metastable, as a rearranged form of a slab of 105 atoms lies about 0.4 eV lower in r²SCAN+rVV10.", "definition": "A binding energy is the energy that takes one electron out of that atom's core shell, with the other electrons relaxed and the nuclei held, as in the main line of an X-ray photoelectron spectrum (XPS). It counts from the clean face's vacuum level, with the substrate's own lines held where they are on the clean face, as spectra are aligned in practice. A measured spectrum counts from the sample's Fermi level, and so lies several eV lower, so it's the distances between the lines here, the substrate's included, that compare with one. A shift is this line less the other, so that a positive one is a higher binding energy. Its initial-state part is the change in the depth of the shell's Kohn–Sham level without a hole, and its final-state part is the rest, which is negative where the hole is better screened. Satellites, multiplets and vibrations are left out.", "method": "Plane-wave PAW DFT in VASP 6.6.1, in r²SCAN, HSE06 and PBEsol, all on that one structure, with a cutoff of 450 eV, real-space projectors, Gaussian smearing of 0.05 eV, the Γ point, and the Coulomb kernel cut off across the vacuum. The PAW files are O, Zn, In_d, Ga_d, H, Ta_pv, C and N_GW. Each energy is the difference of two self-consistent total energies, with and without the hole (ΔSCF). The hole is spherical and has no spin, and the rest of the core is frozen. The runs have no spin. The electron leaves the slab. Our own classical correction turns the thin slab, with a hole in every cell, into a thick solid with one hole. It treats the hole as a charge in a layered dielectric (after Komsa and Pasquarello, Phys. Rev. Lett. 110, 095505, 2013), whose permittivity is the slab's own answer to a field in r²SCAN. With a hole the bands' fillings are held, with few or no empty bands, so VASP's warnings of too few bands and of their order are expected. The energy is minimised until a step gains under 3 meV, or for at most 16 steps (twice, if those still gain over 30), in PBEsol from the ground state's orbitals, and then in each other functional from the last one's. That aims at the state which grows out of the ground state, though where the hole pulls an empty level down, electrons can drift into it. Charges are Bader's, from critic2, and count the hole's own. They're only a rough guide to a shift, since a hole makes its atom's basin swell, and the border between two atoms of one element moves easily. So a species' gain of Bader electrons overstates what the hole draws from the slab, most of all where its atom is bonded to the surface. A bond here is a distance within about 0.4 Å of the sum of two covalent radii.", "scale": "The calculation gives only differences, so each functional is made to match one measured line of each element, which no shift depends on: Ta 4f7/2 at 21.6 eV from the Fermi level in tantalum (as given by the X-Ray Data Booklet), with HSE06 made to match r²SCAN on TaCl5 gas instead; N 1s at 405.52 eV in NH3 gas (as given by Jana and Herbert, 2023); O 1s at 539.9 eV in H2O gas (as given by Ozaki et al., 2016); C 1s at 290.84 eV in CH4 gas (as given by Wang and Chong, 2025); Ga 2p3/2 at 1116.4 eV from the Fermi level in gallium (as given by the X-Ray Data Booklet), with HSE06 made to match r²SCAN on GaMe3 gas instead; In 3d5/2 at 443.9 eV from the Fermi level in indium (as given by the X-Ray Data Booklet), with HSE06 made to match r²SCAN on InMe3 gas instead; Zn 2p3/2 at 1021.8 eV from the Fermi level in zinc (as given by the X-Ray Data Booklet), with HSE06 made to match r²SCAN on ZnMe2 gas instead. ", "known_errors": "Our lab check was on OH, water and small molecules on oxides, half of them on TiO₂. r²SCAN missed 14 measured shifts between two lines of one element in one sample by 0.30 eV on average, or 11% of their mean size (HSE06 by 0.31 eV and PBEsol by 0.29 eV), and by 1.1 at most, and had the right sign in 14 of the 14 of 0.2 eV or more. It missed 4 distances between lines of unlike elements by 0.34 eV on average, or 0.16% (HSE06 by 0.26 eV and PBEsol by 0.53 eV), and by 0.5 at most. That met our own marks. It had no case like this one, with such a species on this sort of substrate, so these values' errors may be larger. A transition metal's own line in a compound is less sure: r²SCAN missed 6 measured shifts of Ti, Cr, Fe and Co between gases by 0.45 eV on average, or 18% (HSE06 by 0.30 eV). The scale of Ta, Ga, In and Zn is set in a metallic crystal, and carries over to other materials less well. On such scales r²SCAN's binding energies of gases were off from measurements by -0.1 to +0.1 eV for Sn, -1.2 to -0.3 eV for Ti, -1.1 to -0.3 eV for Cr, +0.3 to +0.4 eV for Fe and +0.2 to +0.9 eV for Co (at most 0.3%), and no other element was tested. A distance between such a line and another element's has that error too, and shifts between like compounds should be surer. On the molecules by which we chose the PAW files, r²SCAN's shifts differed on average from those of all-electron PySCF, whose whole core relaxes, by 0.19 eV for Ta (6%; 3 molecules; 0.07 eV in the final-state part alone), 0.04 eV for N (1%; 8 molecules; 0.02 eV in the final-state part alone), 0.03 eV for O (2%; 8 molecules; 0.05 eV in the final-state part alone), 0.05 eV for C (1%; 10 molecules; 0.03 eV in the final-state part alone), 0.04 eV for Ga (2%; 4 molecules; 0.29 eV in the final-state part alone), 0.04 eV for In (2%; 3 molecules; 0.08 eV in the final-state part alone) and 0.14 eV for Zn (6%; 3 molecules; 0.29 eV in the final-state part alone). In tests on a few insulators and semiconductors, a line moved by 0.03 eV on average and 0.16 at most with the holes twice as far apart, at the same coverage (21 holes, in PBEsol); by 0.03 eV on average and 0.10 at most with a thicker slab (9 holes, in PBEsol); by 0.01 eV on average and 0.08 at most with a finer k-mesh (15 holes, in PBEsol); by 0.03 eV on average and 0.13 at most with a cutoff of 600 eV and exact projectors (9 holes, in r²SCAN). Between our thin slabs of one compound, the distance of the substrate's own lines from each other varies by up to about 0.4 eV (0.7 in SrTiO₃). No shift of a surface species from a free molecule was checked against measurements, and such a one also has the error of the face's vacuum level. The lines are for this coverage, and include the field of the species in the other cells. In three PBEsol tests outside metals, a quarter of the coverage moved a line by 0.14 to 0.37 eV, or 14 to 27% of the species' change to the vacuum level. A line also depends on its structure: bonds 0.02 Å shorter moved one molecule's Hf 4f by 0.22 eV.", "substrate": {"about": "Its own lines are of a hole on one atom near the clean slab's middle, which is only 5 Å under its outermost atoms, moved by their initial-state shifts to the mean of that element's atoms there.", "binding_energy_eV": {"In 3d5/2": {"r²SCAN": 448.97, "HSE06": 449.05, "PBEsol": 448.82}, "Ga 2p3/2": {"r²SCAN": 1121.72, "HSE06": 1121.84, "PBEsol": 1121.49}, "Zn 2p3/2": {"r²SCAN": 1025.85, "HSE06": 1025.97, "PBEsol": 1025.75}, "O 1s": {"r²SCAN": 534.55, "HSE06": 534.54, "PBEsol": 534.64}}, "standard_deviation_of_those_atoms'_levels_in_r²SCAN_eV": {"In": 0.35, "Ga": 0.36, "Zn": 0.21, "O": 0.43}, "electronic_permittivity_in_the_slab's_middle_in_r²SCAN": 4.0, "change_of_the_vacuum_level_from_the_clean_face's_in_r²SCAN_eV": -0.44}, "lines": [{"line": "Ta 4f7/2", "atom": "Ta1", "which_is": "Ta in C6H19N3OTa, bonded to O and 3 N, and to 2 O of the surface", "atoms_like_it_with_itself": 1, "bond_lengths_ang": {"O": [1.95], "N": [2.0, 2.01, 2.43], "surface O": [2.0, 2.04]}, "height_over_the_clean_face's_outermost_heavy_atom_ang": 1.0, "binding_energy_eV": {"r²SCAN": 30.14, "HSE06": 30.19, "PBEsol": 29.57}, "shifts": [{"from": "free Ta(NMe2)5's Ta bonded to 5 N", "eV": {"r²SCAN": 0.77, "HSE06": 0.85, "PBEsol": 0.67}, "initial-state_part_in_r²SCAN_eV": 1.37, "final-state_part_in_r²SCAN_eV": -0.6}], "in_r²SCAN": {"bader_charge_without_and_with_the_hole_e": [2.78, 2.55], "species'_gain_of_bader_electrons_with_the_hole": 0.39, "correction_for_the_hole's_images_already_included_eV": 3.1}}, {"line": "N 1s", "atom": "N2", "which_is": "N in C6H19N3OTa, bonded to 2 C and Ta, and to Ga of the surface", "atoms_like_it_with_itself": 1, "bond_lengths_ang": {"C": [1.48, 1.48], "Ta": [2.43], "surface Ga": [1.95]}, "height_over_the_clean_face's_outermost_heavy_atom_ang": 0.8, "binding_energy_eV": {"r²SCAN": 403.19, "HSE06": 403.32, "PBEsol": 403.3}, "shifts": [{"from": "free Ta(NMe2)5's N bonded to 2 C and Ta (the mean of 5 such atoms, at 402.88 eV in r²SCAN, which lie from 402.74 to 403.32)", "eV": {"r²SCAN": 0.3, "HSE06": 0.38, "PBEsol": 0.25}, "initial-state_part_in_r²SCAN_eV": 1.04, "final-state_part_in_r²SCAN_eV": -0.74}], "in_r²SCAN": {"bader_charge_without_and_with_the_hole_e": [-1.24, -1.19], "species'_gain_of_bader_electrons_with_the_hole": 0.25, "correction_for_the_hole's_images_already_included_eV": 3.05}}, {"line": "O 1s", "atom": "O3", "which_is": "O in C6H19N3OTa, bonded to H and Ta", "atoms_like_it_with_itself": 1, "bond_lengths_ang": {"H": [0.96], "Ta": [1.95]}, "height_over_the_clean_face's_outermost_heavy_atom_ang": 2.2, "binding_energy_eV": {"r²SCAN": 536.26, "HSE06": 536.27, "PBEsol": 536.25}, "shifts": [{"from": "the substrate's own line", "eV": {"r²SCAN": 1.71, "HSE06": 1.74, "PBEsol": 1.61}, "initial-state_part_in_r²SCAN_eV": 0.38, "final-state_part_in_r²SCAN_eV": 1.33}, {"from": "free H2O's O bonded to 2 H", "eV": {"r²SCAN": -3.64, "HSE06": -3.63, "PBEsol": -3.65}, "initial-state_part_in_r²SCAN_eV": -0.46, "final-state_part_in_r²SCAN_eV": -3.18}], "in_r²SCAN": {"bader_charge_without_and_with_the_hole_e": [-1.24, -0.75], "species'_gain_of_bader_electrons_with_the_hole": 0.21, "correction_for_the_hole's_images_already_included_eV": 3.18}}, {"line": "C 1s", "atom": "C4", "which_is": "C in C6H19N3OTa, bonded to 3 H and N", "atoms_like_it_with_itself": 6, "bond_lengths_ang": {"H": [1.09, 1.09, 1.1], "N": [1.48]}, "height_over_the_clean_face's_outermost_heavy_atom_ang": 0.8, "binding_energy_eV": {"r²SCAN": 290.18, "HSE06": 290.25, "PBEsol": 290.07}, "shifts": [{"from": "free Ta(NMe2)5's C bonded to 3 H and N", "eV": {"r²SCAN": -0.49, "HSE06": -0.43, "PBEsol": -0.57}, "initial-state_part_in_r²SCAN_eV": 0.44, "final-state_part_in_r²SCAN_eV": -0.93}], "in_r²SCAN": {"bader_charge_without_and_with_the_hole_e": [0.28, -0.79], "species'_gain_of_bader_electrons_with_the_hole": 0.14, "range_of_the_like_atoms'_initial-state_shifts_from_this_one_eV": [-0.18, 0.17], "correction_for_the_hole's_images_already_included_eV": 3.04}}, {"line": "N 1s", "atom": "N5", "which_is": "N in C6H19N3OTa, bonded to 2 C and Ta", "atoms_like_it_with_itself": 2, "bond_lengths_ang": {"C": [1.45, 1.45], "Ta": [2.0]}, "height_over_the_clean_face's_outermost_heavy_atom_ang": 1.4, "binding_energy_eV": {"r²SCAN": 402.69, "HSE06": 402.77, "PBEsol": 402.8}, "shifts": [{"from": "free Ta(NMe2)5's N bonded to 2 C and Ta (the mean of 5 such atoms, at 402.88 eV in r²SCAN, which lie from 402.74 to 403.32)", "eV": {"r²SCAN": -0.19, "HSE06": -0.17, "PBEsol": -0.25}, "initial-state_part_in_r²SCAN_eV": 0.57, "final-state_part_in_r²SCAN_eV": -0.76}], "in_r²SCAN": {"bader_charge_without_and_with_the_hole_e": [-1.25, -1.18], "species'_gain_of_bader_electrons_with_the_hole": 0.18, "range_of_the_like_atoms'_initial-state_shifts_from_this_one_eV": [0.0, 0.1], "correction_for_the_hole's_images_already_included_eV": 3.12}}, {"line": "O 1s", "atom": "O6", "which_is": "surface O bonded to Zn and Ga, and to Ta of the species", "atoms_like_it_with_itself": 1, "bond_lengths_ang": {"Zn": [1.89], "Ga": [1.95], "species Ta": [2.0]}, "height_over_the_clean_face's_outermost_heavy_atom_ang": -0.6, "binding_energy_eV": {"r²SCAN": 534.85, "HSE06": 534.85, "PBEsol": 534.97}, "shifts": [{"from": "the substrate's own line", "eV": {"r²SCAN": 0.31, "HSE06": 0.31, "PBEsol": 0.33}, "initial-state_part_in_r²SCAN_eV": 0.02, "final-state_part_in_r²SCAN_eV": 0.29}], "in_r²SCAN": {"bader_charge_without_and_with_the_hole_e": [-1.26, -0.79], "correction_for_the_hole's_images_already_included_eV": 2.94}}, {"line": "Ga 2p3/2", "atom": "Ga7", "which_is": "surface Ga bonded to 3 O, and to N of the species", "atoms_like_it_with_itself": 1, "bond_lengths_ang": {"O": [1.84, 1.85, 1.9], "species N": [1.95]}, "height_over_the_clean_face's_outermost_heavy_atom_ang": -1.0, "binding_energy_eV": {"r²SCAN": 1121.93, "HSE06": 1122.06, "PBEsol": 1121.7}, "shifts": [{"from": "the substrate's own line", "eV": {"r²SCAN": 0.21, "HSE06": 0.22, "PBEsol": 0.21}, "initial-state_part_in_r²SCAN_eV": 0.03, "final-state_part_in_r²SCAN_eV": 0.18}], "in_r²SCAN": {"bader_charge_without_and_with_the_hole_e": [1.84, 2.2], "correction_for_the_hole's_images_already_included_eV": 2.89}}, {"line": "O 1s", "atom": "O8", "which_is": "surface O bonded to Ga and In, and to Ta of the species", "atoms_like_it_with_itself": 1, "bond_lengths_ang": {"Ga": [1.96], "In": [2.11], "species Ta": [2.04]}, "height_over_the_clean_face's_outermost_heavy_atom_ang": -0.4, "binding_energy_eV": {"r²SCAN": 534.83, "HSE06": 534.84, "PBEsol": 534.92}, "shifts": [{"from": "the substrate's own line", "eV": {"r²SCAN": 0.28, "HSE06": 0.31, "PBEsol": 0.28}, "initial-state_part_in_r²SCAN_eV": 0.16, "final-state_part_in_r²SCAN_eV": 0.12}], "in_r²SCAN": {"bader_charge_without_and_with_the_hole_e": [-1.27, -0.79], "correction_for_the_hole's_images_already_included_eV": 2.94}}], "agreement_of_the_functionals": {"shifts_whose_sign_they_agree_on": 9, "shifts_whose_sign_they_disagree_on": 0, "their_mean_span": "0.08 eV, or 9% of the shifts' mean size"}, "clean_face's_top_atoms'_binding_energies_in_r²SCAN_eV": ["O bonded to H, Ga and In, 2.7 Å deep: 535.99", "O bonded to H, Ga and In, 0.3 Å deep: 537.20", "Ga bonded to 4 O, 2.0 Å deep: 1121.90", "Ga bonded to 4 O, 2.5 Å deep: 1122.23", "O bonded to H and Ga, 0.0 Å deep: 536.09", "O bonded to H and Ga, 0.4 Å deep: 536.46", "O bonded to H and 2 Zn, 1.8 Å deep: 536.45", "O bonded to H, In and Zn, 0.5 Å deep: 535.83", "Ga bonded to 5 O, 1.8 Å deep: 1122.26"], "structure": {"about": "In Å, with z along the outward normal. The atoms with lines are numbered, and the rest of the species and the slab's nearest atoms follow.", "cell_ang": [[10.829, 0.0, 0.0], [0.318, 10.751, 0.0], [0.0, 0.0, 26.0]], "atoms": ["Ta1 0.00 0.00 0.00", "N2 -2.41 -0.18 -0.28", "O3 -0.58 1.49 1.12", "C4 -2.82 -1.60 -0.23", "N5 1.89 0.52 0.36", "O6 -0.24 1.06 -1.67", "Ga7 -2.95 0.48 -2.03", "O8 0.43 -1.37 -1.45", "C -3.20 0.54 0.74", "H -3.87 -1.72 -0.52", "H -2.20 -2.20 -0.90", "H -2.69 -1.99 0.78", "H -2.99 1.61 0.69", "H -2.95 0.19 1.74", "H -4.28 0.38 0.57", "C -0.13 -3.00 1.00", "N -0.04 -1.58 1.25", "C 0.12 -1.32 2.67", "H -0.38 -3.20 -0.04", "H -0.90 -3.46 1.63", "H 0.82 -3.50 1.24", "H 1.03 -1.81 3.06", "H 0.21 -0.25 2.87", "H -0.73 -1.70 3.24", "C 2.95 -0.41 0.69", "C 2.37 1.89 0.34", "H 2.58 -1.44 0.68", "H 3.79 -0.32 -0.02", "H 3.37 -0.21 1.69", "H 2.58 2.26 1.36", "H 3.31 1.96 -0.22", "H 1.65 2.55 -0.13", "H 0.01 2.07 1.59", "O -4.70 -0.03 -2.26", "O -2.73 2.27 -2.44", "Zn -0.83 2.79 -2.16", "O -1.88 -0.57 -3.18", "Ga 0.02 -0.29 -3.04", "In 1.31 -3.01 -2.45", "H 3.62 -1.66 -1.70", "H 3.31 3.19 -2.06", "H -5.04 0.35 -3.08", "H 0.51 -5.16 -1.00", "H 1.57 1.64 -3.45", "O 1.08 0.99 -3.98", "Ga -2.54 -2.25 -3.60", "O 0.87 -1.60 -4.14", "O -1.24 -3.51 -3.13", "O 1.28 -4.91 -1.53", "O 2.76 3.06 -2.85", "O 3.47 -2.40 -2.29", "O -5.35 3.82 -1.67", "O -4.32 -2.77 -3.56", "Ga -4.03 3.52 -2.88", "H -1.64 4.45 -0.45", "O -0.97 4.49 -1.14", "O -3.76 0.06 -5.38"]}, "run_times": ["the ground state of a slab in VASP, in PBEsol and then r²SCAN and then HSE06, with its answer to a field (134 atoms): 1,768 s on 16 vCPUs (Intel Xeon).", "a core hole of a slab in VASP, in PBEsol and then r²SCAN and then HSE06, 8 runs (134 atoms): 1,087 to 1,668 s each on 16 vCPUs (AMD EPYC, Intel Xeon)."]}